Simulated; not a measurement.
{"formula": "TaCo2", "space_group": "Fd-3m", "property": "relaxed structure and ground state", "method": {"name": "BEEF-vdW", "program": "VASP 6.6.1", "in_general": "The crystal is relaxed with density functional theory in VASP, a plane-wave PAW code, using BEEF-vdW, a nonlocal van der Waals functional that was trained on molecules, solids and surfaces, with spin. DFT starts from a learned potential's guess (PET-MAD or PET-OMat) where that lies near the starting structure, and from the starting structure too where the guess goes far. A few collinear magnetic orders are tried wherever a moment survives, and the relaxation keeps the starting symmetry unless such an order lowers it. All this is at 0 K, for perfectly ordered crystals, without zero-point energy, spin–orbit coupling or a Hubbard U. VASP gives the energies, forces and stresses, and our own optimiser moves the atoms and the cell, with the stress corrected for the finite cutoff."}, "caution": "Some of these results are doubtful; see the notes after them.", "values": {"volume_Å3_per_atom": 12.8, "density_g_per_cm3": 12.92, "formation_energy_eV_per_atom": -0.168, "band_gap_eV": 0.0, "magnetic_order": "ferromagnetic", "net_spin_moment_μB_per_formula_unit": 0.76, "largest_atomic_spin_moment_μB": 0.44}, "structure": {"origin_choice": 2, "cell": {"a": 6.748}, "sites": [["Ta", "8a", 0.125, 0.125, 0.125], ["Co", "16d", 0.5, 0.5, 0.5]], "relaxed_in": "BEEF-vdW", "starting_structure": "a measured one from the Crystallography Open Database", "before_relaxation": {"space_group": "Fd-3m", "origin_choice": 2, "cell": {"a": 6.71}, "sites": [["Ta", "8a", 0.125, 0.125, 0.125], ["Co", "16d", 0.5, 0.5, 0.5]]}}, "measured": ["Measured at an unlisted temperature: a = 6.710 Å (Dopovidi Akademii Nauk Ukrains'koi RSR, Seriya A: Fiziko-Tekhnichni ta Matematichni Nauki, page 852, 1971; COD 1525074). The relaxed volume is 1.7% larger."], "notes_on_the_results": {"notes": ["Relaxed TaCo₂: space group Fd-3m, 6 atoms in the primitive cell, 12.80 Å³ per atom, 12.92 g/cm³", "Neighbours: Ta has 12 Co at 2.80 Å and 4 Ta at 2.92 Å. Co has 6 Co at 2.39 Å and 6 Ta at 2.80 Å [icosahedron].", "Formation energy: −0.168 eV per atom, from bcc Ta (space group Im-3m) and ferromagnetic hcp Co (space group P6_3/mmc).", "Magnetism: ferromagnetic, with a net moment of 0.76 μB per formula unit (μ₀M = 0.232 T). The moments within atomic spheres, whose radii are about 0.4 of each atom's shortest bond and so grow with it, are Ta −0.06, Co 0.44 μB. DFT often gives a metal weak moments that the real one lacks, so these may not be real.", "This is the lowest state found from six collinear starts. On the structure relaxed from parallel spins, rougher runs with fewer k-points give the states these energies in meV per Co, by the share of Co–Co pairs that are opposed: parallel, 0; 1/4 at 2.39 Å (0.3 μB on Co), +6.1; no moments, +9.9. With the full k-points, and relaxed only where that promised a gain, the best other state lies 6.9 meV per Co higher.", "Band gap (BEEF-vdW): none, so it is a metal. The density of states at the Fermi level, averaged over about 0.1 eV, is 1.30 per eV per atom. Its spin polarisation is 32%, in favour of the minority spin."]}, "run_times": {"this_calculation": ["VASP, BEEF-vdW single point, 12 runs: from 33 s (6 atoms, 7×7×7 k-mesh, light settings) to 19 min (12 atoms, 432 k-points, spin-polarised) on 16 vCPUs, summing to 52 min.", "The learned potential PET-OMat, finite-difference Hessian to precondition DFT's relaxation (6 atoms): 11 s on 4 vCPUs (Intel Xeon).", "VASP, BEEF-vdW relaxation (6 atoms, 7×7×7 k-mesh, spin-polarised, 3 steps): 3.9 min on 16 vCPUs (AMD EPYC).", "VASP, BEEF-vdW single point with band energies (6 atoms, 864 k-points, bands at 68 k-points, spin-polarised): 4.1 min on 16 vCPUs (AMD EPYC).", "Together these used 16 vCPU-hours."]}}